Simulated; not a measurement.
{"formula": "Fe4O5", "space_group": "Cmcm", "property": "barrier to an ion's migration", "of": {"ion": "O", "charge": -2, "mechanism": "vacancy", "path": "the easiest"}, "method": {"name": "r²SCAN+U (U = 2.5 eV on Fe) in a supercell, on paths from nudged elastic bands in the learned potential PET-OMat", "program": "The DFT code, with UPET 0.3.1 and ASE 3.30 for the paths", "known_error": "For doubly charged ions in magnets we have compared only two barriers with measurements, and r²SCAN+U was within the measured range for Co in CoO, and 0.4 eV above it for Ni in NiO, where half of that came from a saddle that ended in a higher electronic state."}, "notes": ["The barrier is the least energy, above the lowest form of one isolated vacancy, at which the hops that were found join into an endless path. The energy to make the vacancy, its binding to other defects, and zero-point motion are left out.", "The supercell has 108 atoms and repeats every 8.8 Å, with the crystal's lattice held. The vacancy is made by removing O²⁻, against a uniform background charge, so no polaron goes with it.", "The potential's own figures come from structures that the learned potential PET-OMat relaxed and DFT didn't. The potential was trained on PBE, and has no notion of charge.", "The limiting hop is that of DFT's path, and needn't be the one that sets the potential's own barrier.", "Within one search, any second potential only recalculates the energies, with no atom moved, and its figures aren't given here.", "An element's sites are numbered in the order in which the structure lists them.", "The search follows a limited number of forms and hops, and can miss a lower path.", "Fixed settings of the search for hops, unless a run says otherwise: BFGS relaxes the defect's forms to 0.015 eV/Å or for 150 steps, whichever comes first. Each hop is first relaxed halfway along, in up to 5 of the roomiest ways past the atoms in between. Only hops that may bear on a barrier, and a few more, get a band, by one of those ways. Another way gets one only if its middle lies below that band's top, so a lower way can be missed. A band starts with 5 to 9 images between its ends, and has springs of 1 eV/Å² and the improved tangent. FIRE moves it to 0.3 eV/Å or for 25 steps, and then, with its top image climbing and looser limits for the others, to 0.04 eV/Å or for 80 steps. A band that passes a resting place is split there. A top image that hasn't settled is then moved on its own, by BFGS. A hop is given up if its ends relax to other places, if over 0.12 eV/Å is left on its top image, or if an atom jumps over 2.2 Å between images. In a larger cell BFGS relaxes each form and saddle to 0.01 eV/Å or for 110 steps, with a saddle kept from moving along its unstable mode, or along its band if none is found. It counts as lost there if its fastest atom's distance to one of its 4 nearest neighbours changes by over 0.3 Å. Any band still running 120 minutes into the search is stopped, and so is any relaxation at 180 minutes.", "Fixed settings of the denser bands in PET-OMat: up to 12 hops that still have no saddle, and may decide the easiest path or the barrier that was asked for, get such bands from two starts, and keep the lower. Those have 7 to 35 images between their ends, whatever number the run has set, and springs of 5 eV/Å². FIRE moves them whole for up to 250 steps, and only then do their top images climb, by BFGS. They are given up 220 minutes into the search, and in this potential the search's other two limits on time are 180 minutes longer than usual.", "Fixed settings of DFT's correction of a hop: it takes up to 10 quasi-Newton steps, which start from the potential's force constants and move no atom over 0.2 Å. They end once the next is predicted to change the energy by under 0.02 eV, or 0.06 after the last that is allowed, and that change is added. A saddle whose first forces reach 0.15 eV/Å (rms) is also tested by a step off it, if any step is left.", "The remaining notes are on the crystal's structure and ground state.", "In our tests on oxides, the gap in r²SCAN with a U missed measured ones by 0.5 eV on average, and was about as often too wide as too narrow.", "r²SCAN+U can choose the wrong magnetic order, or give one to a crystal that really has none."], "caution": "Some of these results are doubtful; see the notes after them.", "structure": {"cell": {"a": 2.885, "b": 9.946, "c": 12.593}, "sites": [["Fe", "4a", 0, 0, 0], ["Fe", "4c", 0, 0.4944, 0.25], ["Fe", "8f", 0, 0.2625, 0.6156], ["O", "4c", 0, 0.8458, 0.25], ["O", "8f", 0, 0.0793, 0.1484], ["O", "8f", 0, 0.3654, 0.0358]], "relaxed_in": "r²SCAN+U (U = 2.5 eV on Fe)", "starting_structure": "a measured one from the Crystallography Open Database"}, "values": {"barrier_eV": 0.27, "path_crosses_the_crystal": "along a", "hops_calculated_in_DFT": [{"between": "O2 and O2", "length_Å": 2.89, "direction": "along a", "saddle_above_the_lowest_form_eV": 0.27}, {"between": "O1 and O1", "length_Å": 2.89, "direction": "along a", "saddle_above_the_lowest_form_eV": 0.31}], "energy_above_the_lowest_form_eV": {"O1": 0.0, "O2": 0.07, "O3": 0.46}, "neighbours_of_the_moving_ion": {"at_the_limiting_saddle": "3 Fe at 1.91 to 2.09 Å and 4 O at 2.58 to 2.92 Å", "nearest_other_atom_there": "Fe at 2.63 Å", "nearest_Fe_there_had_they_not_moved": "1.66 to 2.14 Å", "nearest_Fe_when_it_is_on_its_lattice_site": "5 at 2.03 to 2.17 Å"}, "by_the_learned_potential_alone": {"barrier_without_size_correction_eV": null, "energies_along_the_limiting_hop_without_size_correction_eV": [0.03, 0.3, 0.63, 0.8, 0.62, 0.24, 0.04], "limiting_hop_bows_by_Å": 0.3}}, "ground_state": {"method": "r²SCAN+U", "program": "dft", "energy_above_hull_meV_per_atom": 68, "magnetic_order": "antiferromagnetic", "kind_of_order_is_decided_in_this_method": false}, "notes_on_the_results": {"notes": ["Those differ slightly, which adds to the error of any difference between the runs, and can by itself fail a check.", "In PET-OMat the perfect supercell is slightly unstable: relaxed from small random shifts, its atoms end up to 0.17 Å from their sites, and its energy falls by 0.4 meV per atom, or 0.04 eV in all. The hops are those of the distorted supercell, with one of each kind standing for the rest, though sites that should be alike differ by 0.04 eV.", "As the potential relaxes it in this supercell, without DFT, the vacancy is lowest at O2. It is 0.37 eV higher at O1 and 0.66 eV higher at O3.", "The potential's figures are counted from its own lowest form, which it puts 0.37 eV below the one that is lowest in r²SCAN+U.", "The barrier isn't corrected for the strain between the defect and its periodic copies, which is often worth 0.1 eV. The potential's correction, from a cell of 324 atoms (14.2 Å), wasn't applied, since the potential misses r²SCAN+U's energy for a form or saddle here by over 0.2 eV. With the larger cell's energies, the potential's own barrier would go from 0.55 to 0.78 eV. No elastic band was run there, and its forms and saddles were only relaxed again, so one of them may have turned into another. By a sum over point charges, the charge's interaction with its copies makes the barrier too high by about 0.7 eV divided by the static permittivity, which wasn't calculated.", "The supercell's net moment is 2.0 μB with the vacancy at rest, and 2.0 at the saddle. Each was started from one pattern of spins, and other states of the spins or orbitals, which weren't searched, could shift the barrier.", "On the potential's vacancy and saddle, r²SCAN+U found forces of 0.41 eV/Å (rms). Relaxing them in r²SCAN+U moved atoms by up to 0.34 Å. That took 2 steps for the vacancy and 8 steps for the saddle.", "Of 16 candidate hops, the potential has a finished band for 9. With no correction for the cell's size, it has the limiting hop's top at 0.80 eV. The lowest hops that this calculation left to the potential are one from O2 to O2, of 2.56 Å along c, with its top at 0.33 eV; one from O1 to O2, of 2.65 Å in the bc plane, at 0.97 eV; one from O2 to O3, of 2.94 Å, at 1.47 eV. Those with no finished band include one from O3 to O3, of 2.89 Å along a, whose roughly relaxed middle lies at 2.22 eV.", "Joining hops into one network in all three directions takes 1.26 eV, by a calculation that rests partly on structures which only the potential relaxed.", "The potential's own barrier has no value, since the vacancy's forms shift against each other by 0.20 eV between supercells of 108 and 324 atoms. Taken as they stand, its energies give 0.55 eV in this supercell. PET-OMat learned the oxides and fluorides of Fe with a Hubbard U. PET-OMat takes no spins as input, and learned mostly from parallel ones.", "The remaining notes are on the crystal's structure and ground state.", "An atom of Fe has a shortest bond of 2.03 Å, against 2.20 in the starting structure.", "The lowest calculated mixture of competing phases rests on the fitted energy of Fe, with which that metal's compounds are usually off by 0.1 eV for each of its atoms, and seldom by over 0.3. Alloys and other metal-rich compounds of Fe are left out in r²SCAN+U, and one of them might lower the mixture.", "The magnetic order is undecided, since the lowest states are too close to rank with confidence.", "In its magnetic order, a distortion shifts atoms by up to 0.03 Å, which is averaged out in the structure that is given."]}, "run_times": {"this_property": ["The learned potential PET-OMat, relaxations and nudged elastic bands for a vacancy's hops, then single points of the smaller cell in MACE-MPA-0 (107 atoms, at least 9 paths, minima and saddles relaxed again with 323 atoms): 8.0 min on 16 vCPUs (AMD EPYC).", "The learned potential PET-OMat, finite-difference Hessian to precondition DFT's steps, 5 runs (107 atoms): 83 s to 2.8 min each on 4 vCPUs (AMD EPYC), summing to 9.9 min.", "r²SCAN+U single point, 11 runs (107 atoms, 4 k-points, spin-polarised, charged cell): 2.7 to 5.9 min each on 16 vCPUs (AMD EPYC), summing to 45 min.", "r²SCAN+U single point (107 atoms, 4 k-points, spin-polarised, charged cell): 5.2 min on 32 vCPUs (Intel Xeon).", "r²SCAN+U single point, 7 runs (107 atoms, 4 k-points, spin-polarised, charged cell): 12 to 14 min each on 16 vCPUs (AMD EPYC), summing to 93 min.", "r²SCAN+U single point, 17 runs (107 atoms, 4 k-points, spin-polarised, charged cell): 12 to 51 min each on 32 vCPUs, summing to 7.0 h.", "r²SCAN+U single point, with its SCF unconverged, 13 runs (107 atoms, 4 k-points, spin-polarised, charged cell): 12 to 16 min each on 16 vCPUs (AMD EPYC), summing to 3.0 h.", "Together these used 314 vCPU-hours."]}}